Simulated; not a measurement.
{"formula": "HgZnS2", "space_group": "P3m1", "property": "band gap under pressure", "method": {"name": "r²SCAN, from cells of slightly less and more volume with the shape and atoms relaxed, at 0 K", "program": "dft", "known_error": "In our tests of r²SCAN on nine mostly stiff crystals without moments, the gap's dE/d ln V was on average 1.0 eV from the measured one and its dE/dP 7 meV per GPa, though a soft crystal's error per GPa can be many times that."}, "notes": ["The slopes leave out spin–orbit coupling, which can change them."], "caution": "The crystal's structure or ground state is in some doubt; see the notes after the results.", "values": {"gap_slope_with_pressure_meV_per_GPa": 29.7, "gap_slope_with_log_volume_eV": -1.92, "least_direct_gap_slope_with_log_volume_eV": -1.92, "hydrostatic_bulk_modulus_GPa": 64.7}, "structure": {"cell": {"a": 3.967, "c": 6.634}, "sites": [["Hg", "1a", 0, 0, 0], ["Zn", "1b", "1/3", "2/3", 0.486], ["S", "1a", 0, 0, 0.3799], ["S", "1b", "1/3", "2/3", 0.8355]], "relaxed_in": "r²SCAN", "starting_structure": "a calculated one from the Open Quantum Materials Database"}, "ground_state": {"method": "r²SCAN", "program": "dft", "energy_above_hull_meV_per_atom": 56, "band_gap_eV": 0.82, "band_gap_with_spin_orbit_eV": 0.8, "magnetic_order": "none"}, "notes_on_the_results": {"notes": ["With 2% less and more volume (steps of 0.02 in ln V), and the shape and atoms relaxed, the pressure changes by +1.35 and −1.24 GPa, which is a bulk modulus of 64.7 GPa. Each 1% of volume changes a by 0.39% and c by 0.21%.", "The r²SCAN gap changes by +38 meV when squeezed and by −39 meV when stretched, so dE/d ln V is −1.92 eV and dE/dP is 29.7 meV per GPa.", "The gap stays direct, so the least direct gap has nearly the same slope.", "The remaining notes are on the crystal's structure and ground state.", "Another structure of this formula, one built by analogy in space group P-4m2, lies 22 meV per atom below the crystal.", "Without spin–orbit coupling, a narrow gap in r²SCAN of a compound of Sb, Te, Hg or Tl can be too wide as well as too narrow."]}, "run_times": {"this_property": ["r²SCAN relaxation in a fixed cell, 5 runs (4 atoms, 450 k-points): from 9 s (1 step) to 15 s (4 steps) on 4 vCPUs (Intel Xeon), summing to 59 s.", "r²SCAN single point with band energies, 3 runs (4 atoms, 288 k-points, bands at 51 k-points): 10 s each on 4 vCPUs (Intel Xeon), summing to 30 s.", "Together these used 5.9 vCPU-minutes."]}}